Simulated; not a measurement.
{"series": "Permittivity and gap: perovskite SrZrO₃ with 1 Al for Zr in 8 formula units, made neutral, in the lowest arrangement found, stress-free", "what_changes": "what makes it neutral", "about": "These values are gathered from the members' own records, and the series may have further members that aren't given here. A pair of members is compared in the methods that have both. The methods disagree on it if two put it in opposite orders, each by more than any stated margin, and it's otherwise too close to tell if one is within that margin. Signs are counted likewise. A percentage is null where the mean size is within the margin. Agreement between methods doesn't show that they're right.", "quantities": [{"quantity": "1000 over the mean static permittivity", "methods_and_checks": ["DFT in VASP at 0 K, in small ordered cells, from structures that the learned potential PET-MAD proposed. Each functional has its own relaxations. A ferroelectric cell's permittivity is that of one frozen domain. So a dopant or strain that makes it more polar can lower it here, and yet raise it at room temperature, by bringing the Curie point nearer. No such permittivity has a check against measurements. Of the checks against measurements that bear on such cells, r²SCAN+rVV10 passed 2 and missed 1, as the members' records say. It missed the check of changes with doping and alloying. A doped cell is one arrangement in one shape of cell, either of which can decide the sign of a change."], "members": [{"member": "1 F for O", "note": "By formal charges, its ions' shifts give a polarisation in µC/cm² of 2.6 in r²SCAN+rVV10, 2.8 in PBEsol and 2.9 in the LDA. Its own record lists a doubt.", "r²SCAN+rVV10": 29.9, "PBEsol": 28.4, "LDA": 31.8}, {"member": "1 Nb for Zr", "note": "As the cell repeats, its added Nb and Al atoms form endless rows of sites under 4 Å apart.", "r²SCAN+rVV10": 21.1, "PBEsol": 18.1, "LDA": 20.1}, {"member": "1 Ta for Zr", "note": "As the cell repeats, its added Ta and Al atoms form endless rows of sites under 4 Å apart.", "r²SCAN+rVV10": 23.2, "PBEsol": 20.0, "LDA": 21.6}, {"member": "1 interstitial H", "note": "By formal charges, its ions' shifts give a polarisation in µC/cm² of 1.1 in r²SCAN+rVV10, 1.2 in PBEsol and 1.4 in the LDA. Its own record lists a doubt.", "r²SCAN+rVV10": 28.0, "PBEsol": 24.0, "LDA": 26.0}], "agreement": {"margin": 0.4, "all methods": {"on_each_member's_sign": {"agree": 4, "disagree": 0}, "on_each_pair's_order": {"agree": 6, "disagree": 0}}, "PBEsol against r²SCAN+rVV10": {"on_each_member's_sign": {"agree": 4, "disagree": 0}, "on_each_pair's_order": {"agree": 6, "disagree": 0}, "mean_difference": -2.92, "mean_absolute_difference_as_percent_of_the_mean_size": 11.4, "mean_absolute_difference_in_changes_between_members_as_percent_of_their_mean_size": 24.7}, "LDA against r²SCAN+rVV10": {"on_each_member's_sign": {"agree": 4, "disagree": 0}, "on_each_pair's_order": {"agree": 6, "disagree": 0}, "mean_difference": -0.675, "mean_absolute_difference_as_percent_of_the_mean_size": 6.4, "mean_absolute_difference_in_changes_between_members_as_percent_of_their_mean_size": 39.4}}}, {"quantity": "the permittivity between fields of ±1 MV/cm along the most polarisable axis", "methods_and_checks": ["DFT in VASP at 0 K, in small ordered cells, from structures that the learned potential PET-MAD proposed. Each functional has its own relaxations. For such cells it has no check against measurements. A doped cell is one arrangement in one shape of cell, either of which can decide the sign of a change."], "members": [{"member": "1 F for O", "note": "Its own record lists a doubt.", "r²SCAN+rVV10": 36.6, "PBEsol": 39.7, "LDA": 35.2}, {"member": "1 Nb for Zr", "note": "As the cell repeats, its added Nb and Al atoms form endless rows of sites under 4 Å apart.", "r²SCAN+rVV10": 47.3, "PBEsol": 57.0, "LDA": 52.6}, {"member": "1 Ta for Zr", "note": "As the cell repeats, its added Ta and Al atoms form endless rows of sites under 4 Å apart.", "r²SCAN+rVV10": 47.5, "PBEsol": 54.0, "LDA": 48.5}, {"member": "1 interstitial H", "note": "Its own record lists a doubt.", "r²SCAN+rVV10": 37.3, "PBEsol": 43.3, "LDA": 39.8}], "agreement": {"margin": 1.4, "all methods": {"on_each_member's_sign": {"agree": 4, "disagree": 0}, "on_each_pair's_order": {"agree": 4, "disagree": 0, "too_close_to_tell": 2}}, "PBEsol against r²SCAN+rVV10": {"on_each_member's_sign": {"agree": 4, "disagree": 0}, "on_each_pair's_order": {"agree": 4, "disagree": 0, "too_close_to_tell": 2}, "mean_difference": 6.33, "mean_absolute_difference_as_percent_of_the_mean_size": 15.0, "mean_absolute_difference_in_changes_between_members_as_percent_of_their_mean_size": 47.5}, "LDA against r²SCAN+rVV10": {"on_each_member's_sign": {"agree": 4, "disagree": 0}, "on_each_pair's_order": {"agree": 4, "disagree": 0, "too_close_to_tell": 2}, "mean_difference": 1.85, "mean_absolute_difference_as_percent_of_the_mean_size": 6.0, "mean_absolute_difference_in_changes_between_members_as_percent_of_their_mean_size": 50.6}}}, {"quantity": "the gap, in eV", "methods_and_checks": ["DFT in VASP at 0 K, in small ordered cells, from structures that the learned potential PET-MAD proposed. Each functional has its own relaxations, but for the hybrids and any G₀W₀, which are on the r²SCAN+rVV10 structures. Of the checks against measurements that bear on such cells, HSE06 passed 1 and missed none, as the members' records say. A doped cell is one arrangement in one shape of cell, either of which can decide the sign of a change."], "members": [{"member": "1 F for O", "note": "Its own record lists a doubt.", "r²SCAN+rVV10": 4.11, "PBEsol": 3.62, "LDA": 3.67, "HSE06": 5.17, "dielectric-dependent hybrid": 5.68}, {"member": "1 Nb for Zr", "note": "As the cell repeats, its added Nb and Al atoms form endless rows of sites under 4 Å apart.", "r²SCAN+rVV10": 3.29, "PBEsol": 2.89, "LDA": 2.94, "HSE06": 4.34, "dielectric-dependent hybrid": 4.76}, {"member": "1 Ta for Zr", "note": "As the cell repeats, its added Ta and Al atoms form endless rows of sites under 4 Å apart.", "r²SCAN+rVV10": 3.71, "PBEsol": 3.24, "LDA": 3.27, "HSE06": 4.76, "dielectric-dependent hybrid": 5.21}, {"member": "1 interstitial H", "note": "Its own record lists a doubt.", "r²SCAN+rVV10": 4.17, "PBEsol": 3.66, "LDA": 3.69, "HSE06": 5.23, "dielectric-dependent hybrid": 5.71}], "agreement": {"margin": 0.02, "all methods": {"on_each_member's_sign": {"agree": 4, "disagree": 0}, "on_each_pair's_order": {"agree": 5, "disagree": 0, "too_close_to_tell": 1}}, "PBEsol against r²SCAN+rVV10": {"on_each_member's_sign": {"agree": 4, "disagree": 0}, "on_each_pair's_order": {"agree": 6, "disagree": 0}, "mean_difference": -0.467, "mean_absolute_difference_as_percent_of_the_mean_size": 12.2, "mean_absolute_difference_in_changes_between_members_as_percent_of_their_mean_size": 11.5}, "LDA against r²SCAN+rVV10": {"on_each_member's_sign": {"agree": 4, "disagree": 0}, "on_each_pair's_order": {"agree": 5, "disagree": 0, "too_close_to_tell": 1}, "mean_difference": -0.428, "mean_absolute_difference_as_percent_of_the_mean_size": 11.2, "mean_absolute_difference_in_changes_between_members_as_percent_of_their_mean_size": 12.8}, "HSE06 against r²SCAN+rVV10": {"on_each_member's_sign": {"agree": 4, "disagree": 0}, "on_each_pair's_order": {"agree": 6, "disagree": 0}, "mean_difference": 1.05, "mean_absolute_difference_as_percent_of_the_mean_size": 27.6, "mean_absolute_difference_in_changes_between_members_as_percent_of_their_mean_size": 1.3}, "dielectric-dependent hybrid against r²SCAN+rVV10": {"on_each_member's_sign": {"agree": 4, "disagree": 0}, "on_each_pair's_order": {"agree": 6, "disagree": 0}, "mean_difference": 1.52, "mean_absolute_difference_as_percent_of_the_mean_size": 39.8, "mean_absolute_difference_in_changes_between_members_as_percent_of_their_mean_size": 11.2}}}]}